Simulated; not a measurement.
{"fragment": "H", "formula": "H", "covered_by": "PhEt*, 4 in the cell, or 2.3 a nm²", "abbreviations": {"PhEt": "ethylbenzene, C8H10"}, "face": "Mo(110)", "about": "Part of a network of reactions for the thermal atomic layer deposition of Mo on itself. The slab was cut from the crystal at rev-vdW-DF2's lattice (a = 3.149 Å), and is 6.7 Å thick, with its lowest 50% of atoms held. In rev-vdW-DF2's tests of this slab with Cl, CO and an adatom, a finer k-mesh than the energies' moved an energy of adsorption by up to 0.03 eV (1.5%), a wider cell (where the site was the same) by 0.02 eV (0.8%), and more held layers by 0.02 eV (0.9%), where the percentages are of those energies' mean size. ", "method": "Plane-wave PAW DFT in our DFT code. rev-vdW-DF2 made the structures and vibrations, from starts that learned potentials proposed, and r²SCAN+rVV10, optB88-vdW and RPBE are single points on those structures. optB88-vdW is close kin to rev-vdW-DF2, so their agreement shows little. RPBE has no dispersion, so it binds large fragments too weakly, to the slab and to each other. A star marks what is adsorbed. Energies are electronic, with no zero-point energy unless they say so. PET-MAD ran with D3 dispersion. The slab is Mo100, with its lowest 50 atoms held, in a cell of 1.75 nm² by 25 Å, with a dipole correction. Its k-mesh is 2×2 shifted for structures and 3×3 for energies, which are extrapolated from a Gaussian smearing of 0.2 eV. Each energy had a search for lower electronic states. rev-vdW-DF2's also tested for a magnet, and the other methods have spin only where it found one. In a bond or a structure the slab's atoms are marked (s) and the layer's (l), and z is from the slab's highest atom under the layer alone. Atoms count as bonded within 1.22 times the sum of their covalent radii plus 0.1 Å, and hollows of different stacking aren't told apart. Wavenumbers are with the slab held still, so by the reduced mass the stretch of a bond to one of its atoms is too low, by up to about half where that atom is much the lighter. The layer is held still too, so the stretch of a heavy atom's bond to one of its light atoms can be several times too low. The layer's copies are spectators, and whatever the equation names is added to them. Every structure has that same count, which stay whole on the slab but are arranged anew, and its energy is taken against the layer alone, as its own search arranged it, which needn't be the lowest way. What is added can squeeze the spectators into the rest of a small cell, which can cost more than on a wide face at this coverage. Only a metal atom that is added, bare or in a complex, may bond to spectators, and not if one of its ligands is their like. Any other bond to one counts as another species, and so as another step. Whether such a layer would form, or last at a process's temperature, isn't tested here.", "the_layer_alone_in_rev-vdW-DF2": {"copies_by_their_bonds": {"C to 1 Mo (×4); C to 2 Mo; C to 3 Mo; H to 1 Mo": 1, "C to 1 Mo (×3); C to 2 Mo (×2); C to 3 Mo": 1, "C to 1 Mo (×3); C to 2 Mo (×3)": 1, "C to 1 Mo (×2); C to 2 Mo (×4)": 1}}, "known_errors": ["Against 9 binding energies of H, O and small molecules on Ru, Rh and Ir, derived from measurements, the mean absolute error was 0.33 eV (29% of the mean size) in rev-vdW-DF2, 0.49 (43%) in r²SCAN+rVV10, 0.33 (29%) in optB88-vdW and 0.29 (25%) in RPBE. In rev-vdW-DF2, all of them were too strong. RPBE's error is mostly that of NH₃ and two alkanes, which it binds too weakly or not at all. In rev-vdW-DF2, 7 differences between them of over 0.2 eV (0.61 on average) were 25% off, and 100% had the right sign. So rev-vdW-DF2 missed our pass mark (0.2 eV and 25%, with differences under 50% off and 85% right in sign). Trends between faces are barely tested. No measured case had a halogen, a precursor or a large ligand, or was on Mo or a compound.", "That check is of clean faces. Among spectators only two values were checked, water's binding among O on Ru and CO's barrier to burning among O on Rh (with 0.44 of a layer, against the measured 0.5), and the mean absolute error was 0.18 eV (20% of the mean size) in rev-vdW-DF2, 0.33 (37%) in r²SCAN+rVV10, 0.18 (21%) in optB88-vdW and 0.27 (30%) in RPBE. These are too few for a pass.", "A lower arrangement may exist. A fragment that is no step's reactant has seldom had such a start.", "Of 161 random states and tops on covered faces, a search twice as long from another seed found one lower by over 0.1 eV for 29 (18%), by 1.12 eV at most, and only a higher one for 25. It found one for 1 of the 2 that had none.", "In 14 random cases with no spin in the narrower cells, VASP's r²SCAN+rVV10 gave the saddles' heights over their two ends within 0.008 eV of this program's on average (1.0% of their mean size), and 0.04 eV at worst."], "search": "The learned potential PET-MAD relaxed 56 starts, and then 32 changes to the lowest. Some were set aside, as it bonded to a spectator (2 starts). Another learned potential relaxed the lowest again. DFT relaxed 4 of the proposed structures.", "reaction": "0.5 H2(g) → H*", "its_energy_eV": {"covered": {"rev-vdW-DF2": -0.68, "r²SCAN+rVV10": -0.79, "optB88-vdW": -0.64, "RPBE": -0.5, "range": "0.29 eV, 44% of their mean size (0.15 eV without RPBE)", "signs": "agree"}, "clean": {"rev-vdW-DF2": -0.7, "r²SCAN+rVV10": -0.81, "optB88-vdW": -0.67, "RPBE": -0.58}}, "rise_from_the_clean_face_eV": {"rev-vdW-DF2": 0.02, "r²SCAN+rVV10": 0.03, "optB88-vdW": 0.03, "RPBE": 0.08, "range": "0.06 eV, of values near zero (0.01 eV without RPBE)", "signs": "too near zero to tell"}, "in_rev-vdW-DF2": {"bonded": "H to 3 Mo", "bonded_on_the_clean_face": "H to 3 Mo", "bonds_to_the_slab_Å": {"H1–Mo(s)": [1.92, 2.04, 2.05]}, "bader_charge_e": -0.46, "work_function_eV": {"the_layer_alone": 3.38, "with_it": 3.4}, "wavenumbers_cm-1": "722 799 1236", "to_the_nearest_spectators_Å": ["H1–H(l) 2.46", "H1–H(l) 2.48", "H1–H(l) 2.81"], "structure_Å": "H1 0.00 0.00 0.96; Mo(s) -0.30 -1.67 -0.17; Mo(s) -1.27 0.90 -0.17; Mo(s) 1.49 0.86 -0.16; H(l) 1.39 -0.17 2.98; H(l) -1.33 -0.80 2.89; H(l) -0.82 2.04 2.71"}, "notes": ["Some of the clean face's values are from a cell of another width."], "run_times": ["a search for a fragment's layers with the learned potential PET-MAD (226 atoms): 3,383 s on 16 vCPUs (AMD EPYC).", "anneals by molecular dynamics, and relaxations with a learned potential, and not DFT (172 atoms): 157 s on one shared H100.", "relaxations with a learned potential, and not DFT, 2 runs (172 to 173 atoms): 2 to 3 s each on one shared H100.", "rev-vdW-DF2 relaxation of a slab in our DFT code, 9 runs (172 to 173 atoms): 341 to 1,791 s each on 16 vCPUs (AMD EPYC, Intel Xeon).", "a run of our DFT code that needed more memory, 3 runs (172 to 173 atoms): 182 to 344 s each on 16 vCPUs (AMD EPYC).", "rev-vdW-DF2 single point on a slab in our DFT code, with a search for lower electronic states, 3 runs (172 to 173 atoms): 297 to 454 s each on 32 vCPUs (AMD EPYC).", "a search for a fragment's poses with the learned potential PET-MAD (101 atoms): 42 s on 16 vCPUs (AMD EPYC).", "a search for a fragment's poses among spectators with the learned potential PET-MAD (173 atoms): 620 s on 16 vCPUs (Intel Xeon).", "r²SCAN+rVV10 single point on a slab in our DFT code, with a search for lower electronic states, 2 runs (172 to 173 atoms): 457 to 783 s each on 16 vCPUs (Intel Xeon).", "optB88-vdW single point on a slab in our DFT code, with a search for lower electronic states, 2 runs (172 to 173 atoms): 169 to 307 s each on 16 vCPUs (AMD EPYC, Intel Xeon).", "RPBE single point on a slab in our DFT code, with a search for lower electronic states, 2 runs (172 to 173 atoms): 134 to 234 s each on 16 vCPUs (AMD EPYC, Intel Xeon).", "rev-vdW-DF2 single point on a slab in our DFT code, with a search for lower electronic states (172 atoms): 89 s on 16 vCPUs (Intel Xeon).", "rev-vdW-DF2 force constants of an adsorbate by finite differences in our DFT code (173 atoms): 244 s on 16 vCPUs (AMD EPYC)."]}